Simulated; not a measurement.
{"material": "Fm-3m Al(100) on Fm-3m HoS(100)", "family": "joints between two conductors", "design": {"substrate": "HoS", "film": "Al", "fit": 1}, "method": "One abrupt interface between two stoichiometric slabs in vacuum, at 0 K, with the film strained to the substrate. Indices are on the axes of each space group's standard setting. Each crystal was relaxed beforehand in r²SCAN+rVV10 in VASP. The learned potential PET-MAD ranked its faces and endings, and with D3 chose the arrangement, and but for magnetic metals and some other magnets set the film's thinning and inner displacements and each slab's far face, which DFT holds as they are. r²SCAN+rVV10 in our DFT code (PAW, 480 eV, dipole correction) relaxed up to 6 Å on each side of the interface, and the same atoms of each slab alone, for up to three pairs of endings. The values are those of the pair with the highest work of separation less the cost of its two cuts, which is the potential's less what the bare slabs gain in DFT.", "check_against_measurements": {"summary": "The works were compared with published values for 30 pairs. The 6 pairs of solid elements, whose values rest on estimated surface energies, were 0.27 J/m² off (root mean square), but the 24 of a metal on a carbide, nitride or boride, mostly measured as liquid drops and then raised by 28% (the median by which the solid metals' calculated surface energies exceed their liquids' measured surface tensions), were 1.3 J/m² too high on average, and their differences hardly beat predicting none (1.15 against 1.26 J/m²). The work functions of 41 faces, nearly all of elements, were 0.31 eV off, and 0.11 eV too low on average. Works between other compounds, and the distance, are unchecked. About a fifth of the library was added after this comparison: most of its magnets, ordered alloys and semimetals, every crystal of over 24 atoms, and those with Pr, Nd or a noble gas.", "properties": {"work of separation": {"bar": "missed, with an error in a change of 1.18 J/m², against a bar of 0.45 and 1.44 for predicting no change", "least_change_taken_as_resolved": "1.45 J/m²"}, "contact potential": {"bar": "missed, with an error in a change of 0.41 eV, against a bar of 0.30 and 0.82 for predicting no change", "least_change_taken_as_resolved": "0.45 eV"}}}, "warnings": ["The 4f electrons of Ho are held in the core, as for a trivalent atom, by pslibrary's PAW files with an added f projector that was set by agreement with VASP.", "Nothing tests how far the two crystals would react in time, or whether this interface could be grown. Other faces, endings or oxygen contents can give very different values."], "caution": "Some of these results are doubtful; see the notes after them.", "substrate": {"formula": "HoS", "space_group": "Fm-3m", "lattice_lengths_A": [5.457, 5.457, 5.457], "face": "(100)", "cells_in_the_ending": 1, "outer_planes_before_relaxing": "HoS, HoS at 2.7 Å", "on_the_relaxed_bare_face": "each element's outermost atom lies at a depth of 0.0 Å for S and 0.4 Å for Ho", "bare_work_function_eV": 2.4}, "film": {"formula": "Al", "space_group": "Fm-3m", "lattice_lengths_A": [3.978, 3.978, 3.978], "face": "(100)", "cells_in_the_ending": 1, "outer_planes_before_relaxing": "Al, Al at 2.0 Å", "note": "The lattice lengths are the unstrained crystal's, and the bare levels the strained film's.", "bare_work_function_eV": 4.29}, "fit": "17 cells of Al(100) on 9 of HoS(100), with [053] along [011], in 134.0 Å² and 192 atoms; the film is strained by −0.2% and −0.2% in the plane and +0.3% along its normal", "values": {"work_of_separation_J_per_m2": 1.35, "shortest_distance_across_A": 3.02, "contact_potential_eV": 1.88}, "standard_errors": {}, "definitions": {"work_of_separation_J_per_m2": "The energy to part the interface into two relaxed slabs, with the film still strained.", "shortest_distance_across_A": "The shortest distance between an atom of the substrate and one of the film.", "contact_potential_eV": "The film's work function less the substrate's, on the bare faces that join."}, "search": ["the learned potential PET-MAD, with D3's dispersion, relaxed 32 placings, and has a work of separation of 1.34 J/m² for this one", "HoS ends, before relaxing and in one cell of its face, in HoS, HoS at 2.7 Å", "the potential has no spin, and was given Y in place of Ho"], "other_endings": [], "bonding": "shortest distance across 3.02 Å (Al–Ho, the film's atom first); contacts within 1.17 times their covalent radii and 0.7 Å of both atoms' shortest: Al–Ho 18.7 per nm² at 3.02–3.66 Å", "structure": {"cell_A": [[11.576, 0.0, 0.0], [0.0, 11.576, 0.0], [0.0, 0.0, 38.4]], "symbols": "Ho S Ho S Ho S Ho S Ho S Ho S Ho S Ho S Ho S Ho S Ho S Ho S Ho S Ho S Ho S Ho S Ho S Ho S Ho S Ho S Ho S Ho S Ho S Ho S Ho S Ho S Ho S Ho S Ho S Ho S Ho S Ho S Ho S Ho S Ho S Ho S Ho S Ho S Ho S Ho S Ho S Ho S Ho S Ho S Ho S Al Al Al Al Al Al Al Al Al Al Al Al Al Al Al Al Al Al Al Al Al Al Al Al Al Al Al Al Al Al Al Al Al Al Al Al Al Al Al Al Al Al Al Al Al Al Al Al Al Al Al Al Al Al Al Al Al Al Al Al Al Al Al Al Al Al Al Al Al Al Al Al Al Al Al Al Al Al Al Al Al Al Al Al Al Al Al Al Al Al Al Al Al Al Al Al Al Al Al Al Al Al", "substrate_atoms": 90, "positions_from_the_learned_potential_A": [[11.58, 0.0, 7.3], [1.93, 1.93, 6.99], [1.93, 1.93, 9.87], [11.58, 0.0, 9.94], [0.0, 0.0, 12.66], [1.93, 1.93, 12.66], [1.93, 1.92, 15.37], [11.57, 11.57, 15.51], [11.57, 11.52, 18.57], [1.91, 1.88, 18.07], [11.58, 3.86, 7.3], [1.93, 5.79, 6.99], [1.93, 5.79, 9.87], [11.58, 3.86, 9.94], [-0.0, 3.86, 12.66], [1.93, 5.79, 12.66], [1.93, 5.79, 15.38], [0.01, 3.86, 15.51], [0.05, 3.86, 18.57], [1.91, 5.83, 18.1], [11.58, 7.72, 7.3], [1.93, 9.65, 6.99], [1.93, 9.65, 9.87], [11.58, 7.72, 9.94], [-0.0, 7.72, 12.66], [1.93, 9.65, 12.66], [1.94, 9.65, 15.38], [0.0, 7.73, 15.5], [11.51, 7.8, 18.75], [1.96, 9.67, 18.1], [3.86, 0.0, 7.3], [5.79, 1.93, 6.99], [5.79, 1.93, 9.87], [3.86, 0.0, 9.94], [3.86, -0.0, 12.66], [5.79, 1.93, 12.66], [5.79, 1.94, 15.37], [3.87, 0.0, 15.5], [3.95, 0.05, 18.75], [5.8, 1.98, 18.07], [3.86, 3.86, 7.3], [5.79, 5.79, 6.99], [5.79, 5.79, 9.87], [3.86, 3.86, 9.94], [3.86, 3.86, 12.66], [5.79, 5.79, 12.66], [5.78, 5.78, 15.38], [3.85, 3.86, 15.5], [3.77, 3.8, 18.72], [5.75, 5.77, 18.1], [3.86, 7.72, 7.3], [5.79, 9.65, 6.99], [5.79, 9.65, 9.87], [3.86, 7.72, 9.94], [3.86, 7.72, 12.66], [5.79, 9.65, 12.66], [5.79, 9.64, 15.38], [3.86, 7.72, 15.51], [3.86, 7.73, 18.54], [5.81, 9.61, 18.1], [7.72, 0.0, 7.3], [9.65, 1.93, 6.99], [9.65, 1.93, 9.87], [7.72, 0.0, 9.94], [7.72, -0.0, 12.66], [9.65, 1.93, 12.66], [9.65, 1.93, 15.37], [7.71, 0.0, 15.5], [7.67, 0.02, 18.58], [9.65, 1.93, 18.09], [7.72, 3.86, 7.3], [9.65, 5.79, 6.99], [9.65, 5.79, 9.87], [7.72, 3.86, 9.94], [7.72, 3.86, 12.66], [9.65, 5.79, 12.66], [9.66, 5.79, 15.37], [7.72, 3.87, 15.51], [7.73, 3.9, 18.56], [9.69, 5.78, 18.07], [7.72, 7.72, 7.3], [9.65, 9.65, 6.99], [9.65, 9.65, 9.87], [7.72, 7.72, 9.94], [7.72, 7.72, 12.66], [9.65, 9.65, 12.66], [9.64, 9.65, 15.37], [7.72, 7.71, 15.5], [7.77, 7.62, 18.73], [9.59, 9.66, 18.07], [6.25, 3.91, 31.41], [7.27, 5.62, 29.38], [6.25, 3.92, 27.36], [7.27, 5.61, 25.36], [6.24, 3.91, 23.35], [7.32, 5.63, 21.31], [6.93, 1.19, 31.41], [7.95, 2.89, 29.38], [6.93, 1.19, 27.36], [7.96, 2.91, 25.35], [6.89, 1.18, 23.35], [7.9, 2.83, 21.41], [7.61, 10.04, 31.41], [8.63, 0.17, 29.38], [7.61, 10.04, 27.36], [8.62, 0.18, 25.35], [7.61, 10.04, 23.35], [8.69, 0.13, 21.43], [8.29, 7.32, 31.41], [9.31, 9.02, 29.38], [8.29, 7.32, 27.36], [9.32, 9.03, 25.34], [8.31, 7.33, 23.32], [9.28, 8.98, 21.22], [3.52, 3.23, 31.41], [4.54, 4.94, 29.38], [3.53, 3.23, 27.36], [4.54, 4.93, 25.35], [3.53, 3.21, 23.32], [4.55, 4.96, 21.41], [4.2, 0.51, 31.41], [5.23, 2.21, 29.38], [4.21, 0.51, 27.36], [5.23, 2.21, 25.34], [4.19, 0.53, 23.32], [5.17, 2.25, 21.19], [4.89, 9.36, 31.41], [5.91, 11.06, 29.38], [4.89, 9.36, 27.36], [5.91, 11.07, 25.36], [4.9, 9.4, 23.38], [5.9, 11.12, 21.31], [5.57, 6.64, 31.41], [6.59, 8.34, 29.38], [5.57, 6.64, 27.36], [6.6, 8.33, 25.35], [5.6, 6.63, 23.38], [6.55, 8.35, 21.41], [0.8, 2.55, 31.41], [1.82, 4.25, 29.38], [0.8, 2.55, 27.36], [1.82, 4.26, 25.36], [0.83, 2.57, 23.35], [1.82, 4.21, 21.31], [1.48, 11.4, 31.41], [2.5, 1.53, 29.38], [1.48, 11.41, 27.36], [2.5, 1.53, 25.34], [1.48, 11.41, 23.35], [2.52, 1.48, 21.22], [2.16, 8.68, 31.41], [3.18, 10.38, 29.38], [2.16, 8.68, 27.36], [3.19, 10.4, 25.36], [2.13, 8.7, 23.38], [3.18, 10.34, 21.39], [2.84, 5.96, 31.41], [3.86, 7.66, 29.38], [2.84, 5.96, 27.36], [3.87, 7.66, 25.33], [2.83, 5.92, 23.38], [3.86, 7.65, 21.54], [9.65, 1.87, 31.41], [10.67, 3.57, 29.38], [9.65, 1.87, 27.36], [10.68, 3.57, 25.34], [9.64, 1.88, 23.36], [10.61, 3.61, 21.42], [10.33, 10.72, 31.41], [11.35, 0.85, 29.38], [10.34, 10.72, 27.36], [11.35, 0.84, 25.34], [10.35, 10.69, 23.35], [11.39, 0.91, 21.44], [11.01, 8.0, 31.41], [0.46, 9.7, 29.38], [11.02, 8.0, 27.36], [0.46, 9.71, 25.36], [10.99, 7.99, 23.32], [0.41, 9.71, 21.31], [0.12, 5.28, 31.41], [1.14, 6.98, 29.38], [0.12, 5.28, 27.36], [1.13, 6.99, 25.35], [0.11, 5.28, 23.35], [1.17, 6.98, 21.4], [8.97, 4.59, 31.41], [9.99, 6.3, 29.38], [8.97, 4.6, 27.36], [9.99, 6.3, 25.34], [8.95, 4.63, 23.34], [10.04, 6.33, 21.2]], "relaxed_positions_A": [[11.58, 0.0, 7.3], [1.93, 1.93, 6.99], [1.93, 1.93, 9.87], [11.58, 0.0, 9.94], [0.0, 0.0, 12.66], [1.93, 1.93, 12.66], [1.93, 1.92, 15.35], [11.57, 11.57, 15.47], [11.56, 11.53, 18.45], [1.93, 1.88, 18.02], [11.58, 3.86, 7.3], [1.93, 5.79, 6.99], [1.93, 5.79, 9.87], [11.58, 3.86, 9.94], [0.0, 3.86, 12.66], [1.93, 5.79, 12.66], [1.93, 5.8, 15.36], [0.01, 3.85, 15.47], [0.04, 3.85, 18.46], [1.91, 5.82, 18.05], [11.58, 7.72, 7.3], [1.93, 9.65, 6.99], [1.93, 9.65, 9.87], [11.58, 7.72, 9.94], [0.0, 7.72, 12.66], [1.93, 9.65, 12.66], [1.94, 9.65, 15.36], [0.0, 7.73, 15.47], [11.53, 7.79, 18.65], [1.96, 9.66, 18.05], [3.86, 0.0, 7.3], [5.79, 1.93, 6.99], [5.79, 1.93, 9.87], [3.86, 0.0, 9.94], [3.86, 0.0, 12.66], [5.79, 1.93, 12.66], [5.79, 1.94, 15.35], [3.87, -0.0, 15.47], [3.94, 0.04, 18.65], [5.79, 1.98, 18.02], [3.86, 3.86, 7.3], [5.79, 5.79, 6.99], [5.79, 5.79, 9.87], [3.86, 3.86, 9.94], [3.86, 3.86, 12.66], [5.79, 5.79, 12.66], [5.78, 5.78, 15.36], [3.85, 3.86, 15.47], [3.78, 3.81, 18.63], [5.76, 5.77, 18.05], [3.86, 7.72, 7.3], [5.79, 9.65, 6.99], [5.79, 9.65, 9.87], [3.86, 7.72, 9.94], [3.86, 7.72, 12.66], [5.79, 9.65, 12.66], [5.79, 9.64, 15.36], [3.86, 7.72, 15.46], [3.86, 7.72, 18.35], [5.81, 9.62, 18.05], [7.72, 0.0, 7.3], [9.65, 1.93, 6.99], [9.65, 1.93, 9.87], [7.72, 0.0, 9.94], [7.72, 0.0, 12.66], [9.65, 1.93, 12.66], [9.65, 1.93, 15.37], [7.71, 0.01, 15.47], [7.68, 0.02, 18.46], [9.65, 1.93, 18.05], [7.72, 3.86, 7.3], [9.65, 5.79, 6.99], [9.65, 5.79, 9.87], [7.72, 3.86, 9.94], [7.72, 3.86, 12.66], [9.65, 5.79, 12.66], [9.66, 5.79, 15.34], [7.72, 3.86, 15.47], [7.74, 3.9, 18.46], [9.69, 5.79, 18.02], [7.72, 7.72, 7.3], [9.65, 9.65, 6.99], [9.65, 9.65, 9.87], [7.72, 7.72, 9.94], [7.72, 7.72, 12.66], [9.65, 9.65, 12.66], [9.63, 9.65, 15.35], [7.72, 7.71, 15.47], [7.76, 7.64, 18.63], [9.6, 9.65, 18.02], [6.25, 3.91, 31.32], [7.27, 5.62, 29.29], [6.25, 3.91, 27.27], [7.26, 5.61, 25.29], [6.25, 3.91, 23.27], [7.33, 5.62, 21.2], [6.93, 1.19, 31.32], [7.95, 2.89, 29.29], [6.93, 1.19, 27.27], [7.95, 2.9, 25.29], [6.9, 1.18, 23.27], [7.9, 2.82, 21.3], [7.61, 10.04, 31.32], [8.63, 0.17, 29.29], [7.61, 10.04, 27.27], [8.63, 0.17, 25.29], [7.62, 10.05, 23.28], [8.7, 0.12, 21.31], [8.29, 7.32, 31.32], [9.31, 9.02, 29.29], [8.29, 7.32, 27.27], [9.31, 9.03, 25.28], [8.31, 7.33, 23.26], [9.27, 8.97, 21.16], [3.52, 3.23, 31.32], [4.54, 4.93, 29.29], [3.52, 3.23, 27.27], [4.55, 4.93, 25.29], [3.53, 3.22, 23.26], [4.55, 4.96, 21.31], [4.2, 0.51, 31.32], [5.22, 2.21, 29.29], [4.2, 0.51, 27.27], [5.23, 2.21, 25.28], [4.2, 0.52, 23.26], [5.17, 2.26, 21.14], [4.88, 9.36, 31.32], [5.9, 11.06, 29.29], [4.89, 9.36, 27.27], [5.91, 11.06, 25.29], [4.9, 9.38, 23.29], [5.92, 11.13, 21.2], [5.56, 6.64, 31.32], [6.59, 8.34, 29.29], [5.57, 6.64, 27.27], [6.59, 8.34, 25.29], [5.59, 6.62, 23.29], [6.56, 8.35, 21.31], [0.8, 2.55, 31.32], [1.82, 4.25, 29.29], [0.8, 2.55, 27.27], [1.82, 4.26, 25.29], [0.82, 2.57, 23.27], [1.81, 4.2, 21.21], [1.48, 11.4, 31.32], [2.5, 1.53, 29.29], [1.48, 11.41, 27.27], [2.5, 1.53, 25.28], [1.48, 11.41, 23.28], [2.53, 1.48, 21.16], [2.16, 8.68, 31.32], [3.18, 10.38, 29.29], [2.16, 8.68, 27.27], [3.18, 10.39, 25.29], [2.14, 8.7, 23.29], [3.2, 10.35, 21.3], [2.84, 5.96, 31.32], [3.86, 7.66, 29.29], [2.84, 5.96, 27.27], [3.87, 7.66, 25.29], [2.83, 5.94, 23.29], [3.86, 7.65, 21.39], [9.65, 1.87, 31.32], [10.67, 3.57, 29.29], [9.65, 1.87, 27.27], [10.68, 3.57, 25.29], [9.65, 1.87, 23.27], [10.6, 3.62, 21.31], [10.33, 10.72, 31.32], [11.35, 0.85, 29.29], [10.33, 10.72, 27.27], [11.35, 0.85, 25.29], [10.34, 10.7, 23.28], [11.39, 0.92, 21.32], [11.01, 8.0, 31.32], [0.46, 9.7, 29.29], [11.01, 8.0, 27.27], [0.46, 9.71, 25.29], [11.0, 7.99, 23.26], [0.4, 9.72, 21.21], [0.12, 5.27, 31.32], [1.14, 6.98, 29.29], [0.12, 5.28, 27.27], [1.14, 6.98, 25.29], [0.11, 5.27, 23.28], [1.17, 6.99, 21.3], [8.97, 4.59, 31.32], [9.99, 6.3, 29.29], [8.97, 4.6, 27.27], [9.99, 6.29, 25.28], [8.96, 4.62, 23.27], [10.05, 6.33, 21.14]], "largest_force_eV_per_A": 0.058}, "notes_on_the_results": {"known_limit": "Where our DFT code holds a lanthanide's 4f shell in the core, it uses pslibrary's PAW files with an added f projector. That projector was set by agreement with VASP, so a repeat in VASP isn't wholly independent. "}, "run_times": ["structure search with the learned potential PET-MAD and D3 (192 atoms): 150 s on 16 vCPUs (Intel Xeon).", "r²SCAN+rVV10 relaxation of a slab in our DFT code, 3 runs (90 to 192 atoms): 113 to 426 s each on 16 vCPUs (AMD EPYC, Intel Xeon).", "r²SCAN+rVV10 single point of a slab in our DFT code, 3 runs (90 to 192 atoms): 40 to 696 s each on 16 vCPUs (AMD EPYC)."]}